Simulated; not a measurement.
{"formula": "C3H5N4NaO6", "space_group": "P2_1/c", "property": "Bader charges", "method": {"name": "r²SCAN+rVV10, with Bader's analysis of the density", "program": "our DFT code", "known_error": "In our tests on over 100 crystals, our DFT code's and VASP's mean charges of an element differed by 0.01 e in the median, and by about 0.3 e at most, in perchlorates, where our DFT code's match a calculation with all the electrons."}, "notes": ["Sites are numbered by element in the order of the structure's list, and are given only where an element's atoms differ by 0.05 e or more.", "A Bader charge is not an oxidation state: in a salt it's usually smaller, and in an alloy it also counts how the atoms share the space.", "Our own script averages the atoms' charges, and gives any maximum of the density on a bond between two like atoms of a non-metal or metalloid to those atoms.", "The remaining notes are on the crystal's structure and ground state.", "The gap in r²SCAN+rVV10 is typically 20 to 30% too narrow, by our tests."], "values": {"mean_charges_e": {"Na": 0.9, "C": 0.64, "O": -0.59, "N": -0.24, "H": 0.33}, "charges_of_unlike_sites_e": {"C1": 1.1, "C2": 0.41, "C3": 0.4, "N1": -1.35, "N2": -1.36, "N3": 0.88, "N4": 0.88, "H1": 0.19, "H2": 0.22, "H3": 0.56, "H4": 0.55, "H5": 0.14}, "mean_basin_volumes_Å3": {"Na": 8.2, "C": 9.6, "O": 15.0, "N": 9.4, "H": 3.9}}, "structure": {"cell": {"a": 3.484, "b": 24.56, "c": 8.661, "beta": 94.59}, "sites": [["Na", "4e", 0.0049, 0.1985, 0.3069], ["C", "4e", -0.0038, 0.1199, 0.7462], ["C", "4e", 0.0607, 0.0317, 0.7925], ["C", "4e", 0.217, 0.0591, 0.9189], ["O", "4e", 0.1219, 0.7389, 0.932], ["O", "4e", 0.1433, 0.1016, 0.2472], ["O", "4e", 0.4648, 0.6883, 0.4103], ["O", "4e", 0.4962, 0.7328, 0.6281], ["O", "4e", 0.4823, 0.0514, 0.4134], ["O", "4e", 0.4975, 0.1397, 0.4345], ["N", "4e", 0.0747, 0.5704, 0.8125], ["N", "4e", 0.1729, 0.1136, 0.8873], ["N", "4e", 0.3617, 0.728, 0.4904], ["N", "4e", 0.3744, 0.0974, 0.3642], ["H", "4e", 0.0318, 0.5111, 0.2675], ["H", "4e", 0.0776, 0.658, 0.8104], ["H", "4e", 0.2253, 0.5627, 0.9187], ["H", "4e", 0.2768, 0.1444, 0.9607], ["H", "4e", 0.35, 0.0454, 0.0282]], "relaxed_in": "r²SCAN+rVV10", "starting_structure": "a measured one from the Crystallography Open Database"}, "ground_state": {"method": "r²SCAN+rVV10", "program": "our DFT code", "energy_above_hull_meV_per_atom": 520, "magnetic_order": "none"}, "notes_on_the_results": {"notes": ["The remaining notes are on the crystal's structure and ground state.", "Its volume ends 6% smaller than in the measured structure from which it began. The calculation leaves out thermal and zero-point expansion."]}, "run_times": {"this_property": ["Our DFT code, r²SCAN+rVV10 single point with Bader charges (76 atoms, 48 k-points): 58 s on 16 vCPUs (AMD EPYC)."]}}